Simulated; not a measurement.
{"property": "hyperfine couplings of a paramagnetic defect, as ESR and ENDOR would see them", "host": "rutile SnO₂", "formula": "SnO2", "defect": "Rh on a site of Sn", "symbol": "Rh_Sn", "charge": 0, "spin_S": "1/2", "method": "Every coupling is calculated by DFT, and not measured, in the plane-wave PAW program VASP 6.6.1 (a patched build), with the tensors as in Szász, Hornos, Marsman and Gali (Phys. Rev. B 88, 075202). Each is under its method's name: the screened hybrid HSE06; DD-PBE0, an unscreened hybrid with a share of 1/ε∞ = 0.243 of exact exchange (with ε∞ from r²SCAN in our DFT code); the meta-GGA r²SCAN; or the GGA PBEsol. With less exact exchange a trapped carrier tends to spread further. The cell has 120 sites, on r²SCAN's lattice from our DFT code, with the Γ point alone, a cutoff of 400 eV and the PAW files O, Rh_sv_GW and Sn_d_GW. The starting structure and the spin came from an earlier search over sites, shapes and spins, in r²SCAN and HSE06 in our DFT code. HSE06 relaxed it at that spin, aiming at forces under 0.05 eV/Å. Each method was then made self-consistent at that one structure and spin, from HSE06's orbitals. The contact term includes VASP's perturbative term for the core's polarisation at O and Rh, which VASP finds with a GGA's potential in every method. It leaves out the frozen core's polarisation at Sn. The calculation is scalar-relativistic, with no spin–orbit coupling, and so has no g shift and no orbital term. It has no vibrations either. Nuclear spins, moments and abundances are from EasySpin's table, after Stone (IAEA INDC(NDS)-0658 and 0650).", "lab_check": "For transition-metal guests' own nuclei, the method missed its check against 28 measured couplings: HSE06's median error in a coupling's size was 39%, with 8 within 30%. DD-PBE0's was 39%, r²SCAN's 51% and PBEsol's 48%. Even the 16 d³ and d⁵ ions of V to Fe, which have little orbital moment, were all too small in size in HSE06, by 30 to 57%. The 5 d⁷ and d⁸ ions of Co, Ni and Cu, whose orbital term is left out, were all too large, by 15 to 216%. For nuclei other than transition-metal guests' own, the method passed its check against 73 measured couplings of 45 centres: HSE06's median error in a coupling's size was 7%, with 65 within 30%. DD-PBE0's was 7%, r²SCAN's 10% and PBEsol's 19%. HSE06's median error in 16 measured quadrupole couplings' sizes was 8%, and 58 of 71 centres had the point group of their source's model. Signs weren't checked, and many of the measured values were read from abstracts or from others' tables. Another 8 measured centres have no finished calculation.", "known_error": "In tests in HSE06 on a few centres, the largest coupling of the atom with the most spin changed by up to 7% in a cell twice as large (5 centres, in SiC, AlN, Si₃N₄ and HfO₂), by up to 3% with a higher cutoff and finer grids (9 centres), and by under 1% when relaxed further (10). In the first two of those tests, weaker couplings changed by up to 11% and 6%. All of those were at the Γ point. For five more centres in smaller cells of InGaZnO₄, In₂O₃ and ZnO, three of them at a mean-value point, the higher cutoff and finer grids changed none by over 4%. In narrower gaps the spin reaches further, and the errors are larger: for Se⁺ in Si, in PBEsol, 512 sites on a mesh changed the nearest Si's coupling by about 20%, and a weaker one by over a factor of two. Each PAW file was tested on a few small radicals or free ions, against all-electron X2C in PySCF in the same functional, with the coupling's operator by our own code. Each isotope below has VASP's error in a for the worst test with s-like spin, and for the worst with pure p or d spin, whose a comes from polarisation alone, where there was such a test. Those errors are percentages of the all-electron HSE06 value, and a positive one lies on the side away from zero. With p or d spin, much of r²SCAN's and PBEsol's difference from HSE06 in a is this error in the core's treatment, so b and the atoms' spins compare the functionals more fairly. The field gradients weren't tested in that way. Quadrupole couplings of B, Zn, Ga, Ge and In may be somewhat off. Searching 47 defects again, with three times the random moves, found a state that was over 0.1 eV lower at 5 of their 154 stable charges (3%), all in oxides.", "definitions": "Couplings are for H = S·A·I, with the state's whole spin S, and include the sign of the isotope's magnetic moment. The isotropic part a is the contact term. The axial part b is half of the dipolar principal value of largest size, so an axial tensor has a + 2b along its axis and a − b across it. At g = 2, 28.0 MHz splits a line by 1 mT. Vzz is the electric field gradient's principal value of largest size, and η is |Vxx − Vyy|/|Vzz|. In the methods other than HSE06, b and Vzz are from the principal values whose axes lie nearest to HSE06's. An atom's spin is the net spin, in electrons, of all the space that is nearer to it than to any other atom, so a vacancy's is shared among its neighbours. The parts by angular momentum are those within its PAW sphere, which misses much of a diffuse orbital and can take in some of a neighbour's. Places are in Å from the defect's middle. They and the axes are in the Cartesian frame of the primitive cell below. A small v is a vacancy.", "notes": ["Spin lies in the d shell of Rh. Except in high-spin d⁵ and octahedral d³, the missing orbital term can change its couplings by up to a factor of three, or even their sign."], "structure_in_HSE06": {"in_words": "One Rh lies on a 6-fold site of Sn, with 6 O at 1.97 to 2.01 Å.", "atoms_as_element_x_y_z_spin": ["Rh 0.00 0.00 0.00 0.72", "O -1.39 -1.39 0.00 0.10", "O 1.40 1.39 0.00 0.10", "O 0.90 -0.90 -1.56 0.02", "O -0.90 0.90 1.56 0.02", "O -0.90 0.90 -1.56 0.02", "O 0.90 -0.90 1.56 0.02"]}, "spin_on_all_atoms_by_element": {"HSE06": {"O": 0.29, "Rh": 0.72, "Sn": -0.01}, "DD-PBE0": {"O": 0.29, "Rh": 0.72, "Sn": -0.01}, "r²SCAN": {"O": 0.35, "Rh": 0.65, "Sn": -0.01}, "PBEsol": {"O": 0.42, "Rh": 0.59, "Sn": -0.01}}, "isotopes": {"¹⁰³Rh": {"I": "1/2", "γ/2π_MHz/T": -1.348, "natural_abundance_percent": 100.0, "tests_on_radicals": {"with pure d spin": {"all_electron_a_in_HSE06_MHz": 95.3, "VASP's_error_percent": {"HSE06": 2, "r²SCAN": 7, "PBEsol": 1}}}}, "¹⁷O": {"I": "5/2", "γ/2π_MHz/T": -5.774, "Q_barn": -0.0256, "natural_abundance_percent": 0.038, "tests_on_radicals": {"with s-like spin": {"all_electron_a_in_HSE06_MHz": -275, "VASP's_error_percent": {"HSE06": 3, "r²SCAN": 15, "PBEsol": 6}}, "with pure p spin": {"all_electron_a_in_HSE06_MHz": -58.8, "VASP's_error_percent": {"HSE06": 5, "r²SCAN": 69, "PBEsol": 19}}, "VASP's_error_in_b_in_HSE06_percent": 2}}, "¹¹⁹Sn": {"I": "1/2", "γ/2π_MHz/T": -15.966, "natural_abundance_percent": 8.59, "tests_on_radicals": {"with s-like spin": {"all_electron_a_in_HSE06_MHz": -4108, "VASP's_error_percent": {"HSE06": -2, "r²SCAN": -3, "PBEsol": 4}}, "with pure p spin": {"all_electron_a_in_HSE06_MHz": -1134, "VASP's_error_percent": {"HSE06": -9, "r²SCAN": -22, "PBEsol": 8}}, "VASP's_error_in_b_in_HSE06_percent": 0}}}, "about_the_shells": "No symmetry was imposed on the runs. The approximate point group has those of the crystal's operations that keep the nearby atoms within 0.07 Å (0.2 Å in a flexible network, if its bonds match), and the main spins and their couplings within 15%, in HSE06 or on a mesh if one was run. Spins and tensors are averaged over it, since the supercell and its k-point often have less symmetry than the defect. Where they split like nuclei by more than that, the group found is too low. A shell is the nuclei of one element that lie about as far from the defect's middle and whose principal values match within about 5% of the largest, by symmetry or by chance. Its values are their mean, and its place, neighbours and axis are those of one of them. Only the defect's own atoms, those with the most spin and the most strongly coupled are given, and none that lies nearly as close to the defect's image in the next cell. The values are for one frozen structure, whose spin can be gathered on fewer atoms than ESR finds. A real centre that hops or tunnels between like distortions shows their average, and one on another of the host's sites may differ.", "approximate_point_group": "D2h", "shells": [{"nucleus": "¹⁰³Rh", "count": 1, "role": "the defect's own and the one with the most spin in HSE06", "place_Å": "0.00 0.00 0.00", "neighbours": "6 O at 1.97 to 2.01 Å", "spin_on_each_atom": {"HSE06": 0.72, "DD-PBE0": 0.718, "r²SCAN": 0.653, "PBEsol": 0.588}, "spin_in_its_sphere_in_HSE06": {"s": 0.003, "p": 0.002, "d": 0.707}, "isotropic_a_MHz": {"HSE06": 41.0, "DD-PBE0": 42.3, "r²SCAN": 41.7, "PBEsol": 24.4}, "core's_part_of_a_in_HSE06_MHz": 14.8, "axial_b_MHz": {"HSE06": 23.6, "DD-PBE0": 23.5, "r²SCAN": 19.8, "PBEsol": 20.7}, "principal_values_in_HSE06_MHz": [88.1, 18.2, 16.6], "axis_of_b_in_HSE06": "0.00 0.00 1.00"}, {"nucleus": "¹⁷O", "count": 2, "place_Å": "1.40 1.39 0.00", "from_the_nearest_atom_with_the_most_spin_Å": 1.97, "neighbours": "1 Rh at 1.97 Å and 2 Sn at 2.10 Å", "spin_on_each_atom": {"HSE06": 0.096, "DD-PBE0": 0.096, "r²SCAN": 0.107, "PBEsol": 0.115}, "spin_in_its_sphere_in_HSE06": {"s": 0.002, "p": 0.077}, "isotropic_a_MHz": {"HSE06": -8.5, "DD-PBE0": -8.22, "r²SCAN": -13.2, "PBEsol": -4.14}, "core's_part_of_a_in_HSE06_MHz": 13.3, "axial_b_MHz": {"HSE06": -16.9, "DD-PBE0": -16.9, "r²SCAN": -17.5, "PBEsol": -17.6}, "principal_values_in_HSE06_MHz": [-42.3, 9.34, 7.51], "axis_of_b_in_HSE06": "0.71 -0.71 0.00", "quadrupole_coupling_eQVzz/h_MHz": {"HSE06": 5.83, "DD-PBE0": 5.81, "r²SCAN": 5.51, "PBEsol": 5.55}, "η_in_HSE06": 0.68}, {"nucleus": "¹¹⁹Sn", "count": 2, "place_Å": "0.00 0.00 3.18", "from_the_nearest_atom_with_the_most_spin_Å": 3.18, "neighbours": "6 O at 2.06 to 2.07 Å", "spin_on_each_atom": {"HSE06": -0.001, "DD-PBE0": -0.001, "r²SCAN": -0.001, "PBEsol": -0.001}, "spin_in_its_sphere_in_HSE06": {"s": -0.001, "p": -0.001}, "isotropic_a_MHz": {"HSE06": 34.5, "DD-PBE0": 34.4, "r²SCAN": 65.7, "PBEsol": 62.6}, "axial_b_MHz": {"HSE06": -0.64, "DD-PBE0": -0.64, "r²SCAN": -0.51, "PBEsol": -0.5}, "principal_values_in_HSE06_MHz": [35.7, 34.7, 33.2], "axis_of_b_in_HSE06": "0.00 0.00 1.00"}, {"nucleus": "¹¹⁹Sn", "count": 4, "place_Å": "2.36 2.35 -1.60", "from_the_nearest_atom_with_the_most_spin_Å": 3.7, "neighbours": "6 O at 2.05 to 2.10 Å", "spin_on_each_atom": {"HSE06": -0.001, "DD-PBE0": -0.001, "r²SCAN": -0.001, "PBEsol": 0.0}, "spin_in_its_sphere_in_HSE06": {"s": -0.001, "p": -0.001}, "isotropic_a_MHz": {"HSE06": 31.6, "DD-PBE0": 31.3, "r²SCAN": 47.9, "PBEsol": 44.0}, "axial_b_MHz": {"HSE06": 0.91, "DD-PBE0": 0.9, "r²SCAN": 1.12, "PBEsol": 0.85}, "principal_values_in_HSE06_MHz": [33.4, 30.8, 30.5], "axis_of_b_in_HSE06": "-0.46 -0.46 0.76"}, {"nucleus": "¹⁷O", "count": 4, "place_Å": "0.90 -0.90 1.56", "from_the_nearest_atom_with_the_most_spin_Å": 2.01, "neighbours": "1 Rh at 2.01 Å and 2 Sn at 2.06 to 2.07 Å", "spin_on_each_atom": {"HSE06": 0.021, "DD-PBE0": 0.021, "r²SCAN": 0.03, "PBEsol": 0.038}, "spin_in_its_sphere_in_HSE06": {"p": 0.016}, "isotropic_a_MHz": {"HSE06": -2.18, "DD-PBE0": -2.01, "r²SCAN": -3.78, "PBEsol": -1.66}, "core's_part_of_a_in_HSE06_MHz": 2.83, "axial_b_MHz": {"HSE06": -5.25, "DD-PBE0": -5.27, "r²SCAN": -5.99, "PBEsol": -6.6}, "principal_values_in_HSE06_MHz": [-12.7, 4.33, 1.8], "axis_of_b_in_HSE06": "0.71 0.71 0.00", "quadrupole_coupling_eQVzz/h_MHz": {"HSE06": 7.54, "DD-PBE0": 7.52, "r²SCAN": 7.15, "PBEsol": 7.14}, "η_in_HSE06": 0.4}, {"nucleus": "¹¹⁹Sn", "count": 4, "place_Å": "2.36 -2.36 1.59", "from_the_nearest_atom_with_the_most_spin_Å": 3.7, "neighbours": "6 O at 2.06 to 2.07 Å", "spin_on_each_atom": {"HSE06": 0.0, "DD-PBE0": 0.0, "r²SCAN": 0.0, "PBEsol": 0.0}, "isotropic_a_MHz": {"HSE06": 5.45, "DD-PBE0": 5.23, "r²SCAN": 11.2, "PBEsol": 15.9}, "axial_b_MHz": {"HSE06": 0.36, "DD-PBE0": 0.36, "r²SCAN": 0.35, "PBEsol": 0.47}, "principal_values_in_HSE06_MHz": [6.19, 5.31, 4.86], "axis_of_b_in_HSE06": "-0.53 0.53 0.66"}, {"nucleus": "¹¹⁹Sn", "count": 4, "place_Å": "2.39 2.38 -4.80", "from_the_nearest_atom_with_the_most_spin_Å": 5.87, "neighbours": "6 O at 2.06 to 2.07 Å", "spin_on_each_atom": {"HSE06": 0.0, "DD-PBE0": 0.0, "r²SCAN": 0.0, "PBEsol": 0.0}, "isotropic_a_MHz": {"HSE06": 2.12, "DD-PBE0": 1.99, "r²SCAN": 2.92, "PBEsol": 4.99}, "axial_b_MHz": {"HSE06": -0.07, "DD-PBE0": -0.07, "r²SCAN": -0.06, "PBEsol": -0.05}, "principal_values_in_HSE06_MHz": [2.21, 2.18, 1.99], "axis_of_b_in_HSE06": "-0.29 -0.29 0.91"}, {"nucleus": "¹¹⁹Sn", "count": 4, "place_Å": "4.76 -0.01 0.00", "from_the_nearest_atom_with_the_most_spin_Å": 4.76, "neighbours": "6 O at 2.06 to 2.07 Å", "spin_on_each_atom": {"HSE06": 0.0, "DD-PBE0": 0.0, "r²SCAN": 0.0, "PBEsol": 0.0}, "isotropic_a_MHz": {"HSE06": 1.36, "DD-PBE0": 1.24, "r²SCAN": 1.92, "PBEsol": 2.46}, "axial_b_MHz": {"HSE06": -0.27, "DD-PBE0": -0.27, "r²SCAN": -0.29, "PBEsol": -0.3}, "principal_values_in_HSE06_MHz": [1.66, 1.61, 0.82], "axis_of_b_in_HSE06": "1.00 -0.01 0.00"}], "agreement_between_methods": {"about": "Each is against HSE06. The overlap is 1 − Σ|s − s′|/Σ(|s| + |s′|) over all atoms, and is 1 where their spins are the same. The counts and the mean are over the shells above that have a principal value of 5 MHz or more in HSE06, and the mean is of the changes' sizes, in the principal value whose axis lies nearest to that of HSE06's largest. DD-PBE0 has nearly HSE06's share of exact exchange in this host, so their agreement is little test.", "DD-PBE0": {"overlap_of_the_atoms'_spins": 1.0, "shells_with_the_same_sign_of_a": "6 of 6", "same_strongest_shell": true, "mean_change_in_the_largest_principal_value_percent": 1}, "r²SCAN": {"overlap_of_the_atoms'_spins": 0.93, "shells_with_the_same_sign_of_a": "6 of 6", "same_strongest_shell": true, "mean_change_in_the_largest_principal_value_percent": 46}, "PBEsol": {"overlap_of_the_atoms'_spins": 0.87, "shells_with_the_same_sign_of_a": "6 of 6", "same_strongest_shell": true, "mean_change_in_the_largest_principal_value_percent": 56}}, "host_crystal": {"space_group": "P4_2/mnm", "primitive_cell_Å": ["0.0000 0.0000 3.2007", "4.7596 0.0000 0.0000", "0.0000 4.7596 0.0000"], "supercell_matrix": [[-2, 2, -1], [2, -1, -2], [-2, -2, 1]], "nearest_image_Å": 12.4}, "run_times": ["a rough start in PBEsol or PBEsol+U, an HSE06 relaxation, and the couplings in HSE06 and then in the three other methods, in VASP (120 atoms): 5,221 s on 16 vCPUs (Intel Xeon)."]}